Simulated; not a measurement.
{"formula": "Mg4ZnO5", "space_group": "C2/m", "property": "shifts of the vibrations at Γ with pressure", "method": {"name": "harmonic modes at Γ, from force constants by perturbation theory in r²SCAN, in cells with 2% less and more volume, with the shape and atoms relaxed", "program": "The DFT code, with our own scripts for the modes and their slopes", "known_error": "In our tests on 14 insulators without moments, half of 62 measured slopes, all under 10 cm⁻¹ per GPa, were met within 0.4, and nine in ten within 1.1."}, "notes": ["A Grüneisen parameter is −d ln ν/d ln V, and a slope is that times the frequency over the bulk modulus, both at zero pressure and 0 K.", "In our tests, two codes' Grüneisen parameters differed by up to 0.15 for lines above 170 cm⁻¹, and mostly by up to 0.4 for those from 90 to 150, and none under 90 was compared. For a line near 90 cm⁻¹ that pressure softens fast, they were −5.9 and −4.4.", "Polar modes are taken at their transverse frequencies.", "The cell's angles change too, so the axes' changes needn't add up to the volume's.", "The remaining notes are on the crystal's structure and ground state.", "The gap in r²SCAN is typically 20 to 30% too narrow, by our tests."], "structure": {"cell": {"a": 9.89, "b": 2.984, "c": 7.304, "beta": 119.53}, "sites": [["Mg", "4i", 0.2017, 0, 0.7996], ["Mg", "4i", 0.4016, 0, 0.602], ["Zn", "2a", 0, 0, 0], ["O", "2c", 0, 0, 0.5], ["O", "4i", 0.2013, 0, 0.303], ["O", "4i", 0.3974, 0, 0.1022]], "relaxed_in": "r²SCAN", "starting_structure": "a calculated one from the Alexandria database"}, "values": {"highest_mode_slope_cm-1_per_GPa": 3.5, "highest_mode_gruneisen_parameter": 1.0, "least_gruneisen_parameter_of_modes_from_50_cm-1": 0.9, "modes": [{"frequency_cm-1": 150, "symmetry": "Au", "allowed_in": "infrared", "gruneisen_parameter": 2.1, "slope_cm-1_per_GPa": 1.9, "kinetic_energy_and_motion": "Zn 72%, Mg 17%"}, {"frequency_cm-1": 199, "symmetry": "Bu", "allowed_in": "infrared", "gruneisen_parameter": 1.89, "slope_cm-1_per_GPa": 2.2, "kinetic_energy_and_motion": "Zn 62%, Mg 26%"}, {"frequency_cm-1": 218, "symmetry": "Bu", "allowed_in": "infrared", "gruneisen_parameter": 1.69, "slope_cm-1_per_GPa": 2.1, "kinetic_energy_and_motion": "Zn 67%, Mg 21%"}, {"frequency_cm-1": 247, "symmetry": "Bg", "allowed_in": "Raman", "gruneisen_parameter": 0.93, "slope_cm-1_per_GPa": 1.4, "kinetic_energy_and_motion": "Mg 75%, O 25%"}, {"frequency_cm-1": 266, "symmetry": "Au", "allowed_in": "infrared", "gruneisen_parameter": 1.49, "slope_cm-1_per_GPa": 2.3, "kinetic_energy_and_motion": "Mg 83%, O 16%"}, {"frequency_cm-1": 270, "symmetry": "Ag", "allowed_in": "Raman", "gruneisen_parameter": 1.64, "slope_cm-1_per_GPa": 2.6, "kinetic_energy_and_motion": "Mg 84%, O 16%"}, {"frequency_cm-1": 281, "symmetry": "Bg", "allowed_in": "Raman", "gruneisen_parameter": 1.88, "slope_cm-1_per_GPa": 3.1, "kinetic_energy_and_motion": "Mg 98%"}, {"frequency_cm-1": 321, "symmetry": "Ag", "allowed_in": "Raman", "gruneisen_parameter": 1.4, "slope_cm-1_per_GPa": 2.6, "kinetic_energy_and_motion": "Mg 95%"}, {"frequency_cm-1": 353, "symmetry": "Bg", "allowed_in": "Raman", "gruneisen_parameter": 2.27, "slope_cm-1_per_GPa": 4.7, "kinetic_energy_and_motion": "O 96%"}, {"frequency_cm-1": 362, "symmetry": "Bu", "allowed_in": "infrared", "gruneisen_parameter": 2.14, "slope_cm-1_per_GPa": 4.5, "kinetic_energy_and_motion": "O 64%, Mg 31%"}, {"frequency_cm-1": 366, "symmetry": "Au", "allowed_in": "infrared", "gruneisen_parameter": 2.08, "slope_cm-1_per_GPa": 4.4, "kinetic_energy_and_motion": "O 83%, Mg 17%"}, {"frequency_cm-1": 368, "symmetry": "Bu", "allowed_in": "infrared", "gruneisen_parameter": 1.84, "slope_cm-1_per_GPa": 4.0, "kinetic_energy_and_motion": "Mg 65%, O 33%"}, {"frequency_cm-1": 379, "symmetry": "Au", "allowed_in": "infrared", "gruneisen_parameter": 2.26, "slope_cm-1_per_GPa": 5.0, "kinetic_energy_and_motion": "O 79%, Mg 20%; stretches Mg–O"}, {"frequency_cm-1": 386, "symmetry": "Ag", "allowed_in": "Raman", "gruneisen_parameter": 2.36, "slope_cm-1_per_GPa": 5.3, "kinetic_energy_and_motion": "O 54%, Mg 46%; stretches Mg–O"}, {"frequency_cm-1": 392, "symmetry": "Bu", "allowed_in": "infrared", "gruneisen_parameter": 2.17, "slope_cm-1_per_GPa": 5.0, "kinetic_energy_and_motion": "Mg 59%, O 40%; stretches Mg–O"}, {"frequency_cm-1": 401, "symmetry": "Au", "allowed_in": "infrared", "gruneisen_parameter": 2.26, "slope_cm-1_per_GPa": 5.3, "kinetic_energy_and_motion": "O 78%, Mg 22%; stretches Mg–O"}, {"frequency_cm-1": 404, "symmetry": "Bu", "allowed_in": "infrared", "gruneisen_parameter": 1.89, "slope_cm-1_per_GPa": 4.5, "kinetic_energy_and_motion": "O 77%, Mg 22%; stretches Mg–O"}, {"frequency_cm-1": 405, "symmetry": "Bg", "allowed_in": "Raman", "gruneisen_parameter": 2.26, "slope_cm-1_per_GPa": 5.3, "kinetic_energy_and_motion": "O 77%, Mg 23%; stretches Mg–O"}, {"frequency_cm-1": 414, "symmetry": "Ag", "allowed_in": "Raman", "gruneisen_parameter": 1.39, "slope_cm-1_per_GPa": 3.4, "kinetic_energy_and_motion": "O 53%, Mg 47%"}, {"frequency_cm-1": 421, "symmetry": "Bu", "allowed_in": "infrared", "gruneisen_parameter": 1.95, "slope_cm-1_per_GPa": 4.8, "kinetic_energy_and_motion": "O 50%, Mg 47%; stretches Mg–O"}, {"frequency_cm-1": 435, "symmetry": "Ag", "allowed_in": "Raman", "gruneisen_parameter": 1.98, "slope_cm-1_per_GPa": 5.0, "kinetic_energy_and_motion": "O 80%, Mg 20%; stretches Mg–O"}, {"frequency_cm-1": 442, "symmetry": "Bu", "allowed_in": "infrared", "gruneisen_parameter": 1.14, "slope_cm-1_per_GPa": 2.9, "kinetic_energy_and_motion": "O 63%, Mg 34%"}, {"frequency_cm-1": 486, "symmetry": "Ag", "allowed_in": "Raman", "gruneisen_parameter": 0.9, "slope_cm-1_per_GPa": 2.5, "kinetic_energy_and_motion": "Mg 75%, O 25%"}, {"frequency_cm-1": 548, "symmetry": "Bu", "allowed_in": "infrared", "gruneisen_parameter": 1.2, "slope_cm-1_per_GPa": 3.8, "kinetic_energy_and_motion": "O 99%; stretches Mg–O"}, {"frequency_cm-1": 551, "symmetry": "Ag", "allowed_in": "Raman", "gruneisen_parameter": 1.19, "slope_cm-1_per_GPa": 3.8, "kinetic_energy_and_motion": "O 94%"}, {"frequency_cm-1": 573, "symmetry": "Bu", "allowed_in": "infrared", "gruneisen_parameter": 1.04, "slope_cm-1_per_GPa": 3.5, "kinetic_energy_and_motion": "O 84%"}, {"frequency_cm-1": 598, "symmetry": "Ag", "allowed_in": "Raman", "gruneisen_parameter": 1.0, "slope_cm-1_per_GPa": 3.5, "kinetic_energy_and_motion": "O 74%, Mg 26%"}], "bulk_modulus_GPa": 171, "percent_change_of_axes_for_1_percent_of_volume": {"a": 0.33, "b": 0.34, "c": 0.33}}, "ground_state": {"method": "r²SCAN", "program": "dft", "energy_above_hull_meV_per_atom": 18, "magnetic_order": "none"}, "notes_on_the_results": {"notes": ["A separate calculation of its harmonic spectrum, by frozen waves, found no imaginary mode at its own wavevectors."]}, "run_times": {"this_property": ["r²SCAN relaxation in a fixed cell (10 atoms, 432 k-points, 1 step): 5 s on 16 vCPUs (AMD EPYC).", "r²SCAN relaxation in a fixed cell, 6 runs (10 atoms, 432 k-points): from 15 s (3 steps) to 30 s (4 steps) on 4 vCPUs (Intel Xeon), summing to 2.2 min.", "r²SCAN DFPT Γ-point phonons with their ground state, 3 runs (10 atoms, 108 k-points): 13 to 14 s each on 16 vCPUs (AMD EPYC), summing to 40 s.", "Together these used 21 vCPU-minutes."]}}